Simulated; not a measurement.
{"formula": "Nb2CrB2", "space_group": "P4/mbm", "property": "optical response and colour of a metal", "method": {"name": "r²SCAN", "program": "dft", "known_error": "In our tests on 21 metals, its reflectance near 633 nm missed the measured one by 4 percentage points in the median, but by 19 to 28 in copper, TiN and AuAl₂, and in an earlier test by 38 in VN."}, "notes": ["The spectrum is that of independent particles, without local fields or spin–orbit coupling. The free electrons' damping isn't calculated, but taken as 0.1 eV. The transitions between bands are smeared by 0.1 eV, and their lifetimes, which would smooth peaks and dips, are left out.", "A reflectance is a flat surface's at normal incidence, and the colour is that of its mirror reflection in daylight. They and ε are means over polarisations. The film is free-standing and has that mean ε, and the sunlight is AM1.5G. The sphere is far smaller than the wavelength, and a value for a range is a mean over photon energy.", "These are the figures of the magnetic order that is given, and can change much with that order. The plasma energy and colour can be far off if the moments are false.", "The lowest plasmon is taken as the first energy at which ε₁ rises through zero with an ε₂ under 2, or under 5 if that zero is sharp. The strongest peak of energy loss can lie far higher. Over 8 eV ε₁ often grazes zero, so the plasmon can be many eV wide, and another zero could have counted. Its energy hasn't been tested against measurement.", "The remaining notes are on the crystal's structure and ground state.", "r²SCAN puts the magnetic metals Cr, Fe and Co too low in energy beside many of their compounds, so one that has been made can seem unstable, most of all where that element is among its competing phases."], "caution": "The crystal's structure or ground state is in some doubt; see the notes after the results.", "structure": {"cell": {"a": 5.936, "c": 3.24}, "sites": [["Nb", "4g", 0.181, 0.681, 0], ["Cr", "2b", 0, 0, 0.5], ["B", "4h", 0.39, 0.89, 0.5]], "relaxed_in": "r²SCAN", "starting_structure": "a calculated one from the Materials Project"}, "values": {"unscreened_plasma_energy_of_free_electrons_eV": 2.93, "least_unscreened_plasma_energy_over_polarisations_eV": 2.79, "polarisation_of_plasmon_and_onset": "along c", "lowest_plasmon_eV": 22.63, "interband_onset_eV": null, "reflectance_percent": {"450 nm": 51, "550 nm": 55, "633 nm": 55, "650 nm": 55}, "permittivity_at_633_nm": {"ε1": 6.8, "ε2": 27}, "interband_ε2": {"0.5 eV": 55, "0.75 eV": 52, "1 eV": 48, "1.25 eV": 43, "1.5 eV": 32, "2 eV": 27, "3 eV": 20, "5 eV": 13}, "colour_CIELAB": {"L*": 79, "a*": 0, "b*": 3, "C*": 3}, "sunlight_absorbed_by_an_opaque_piece_percent": 42, "daylight_through_a_10_nm_film_percent": 18, "width_of_hyperbolic_range_eV": 0.0, "absorption_of_a_small_sphere_in_water_um2_per_um3": {"400 to 700 nm": 11, "700 to 1350 nm": 3.8}, "mean_interband_ε2_from_800_to_2500_nm": 46}, "ground_state": {"method": "r²SCAN", "program": "dft", "energy_above_hull_meV_per_atom": 23, "magnetic_order": "ferromagnetic", "kind_of_order_is_decided_in_this_method": false}, "notes_on_the_results": {"notes": ["The free electrons' plasma energy is 2.93 eV (2.8 across c and 3.2 along c). The plasmon is given for light polarised along c, where the crystal conducts best. That polarisation's ε₁ first rises through zero at 0.41 eV, but with an ε₂ of 61 that is too damped to count as a plasmon. The lowest zero that is sharp, or has little loss, is the plasmon at 22.63 eV.", "For light polarised along c, the ε₂ of the transitions between bands is already over 1 at 0.3 eV, the lowest energy that is looked at, so no onset is given. A clear window, in which it stays under 1 just above the plasmon, is looked for only where the plasmon lies under 5 eV.", "The absorption of a small sphere of it in water has no strong, clear peak between 0.5 and 5 eV, but rises to 42 μm² per μm³ by 5 eV. The sphere's plasmon needs ε₁ near −3.5 and a small ε₂.", "From 3.27 eV to 3.72 eV, ε₁ is negative for one polarisation and positive for another, and that is the widest of several such stretches. But to count as hyperbolic it has to be larger in size than ε₂ in both, and no such range is 0.05 eV wide. Within that stretch it comes nearest at 3.40 eV, where ε is −0.76 + 18i across c and 4.3 + 19i along c.", "The remaining notes are on the crystal's structure and ground state.", "The magnetic order is undecided, since the lowest states are too close to rank with confidence. DFT often gives a metal weak moments that the real one lacks, so this one's may not be real."]}, "run_times": {"this_property": ["r²SCAN single point with independent-particle optics (10 atoms, 720 k-points, 68 empty bands, spin-polarised): 34 min on 4 vCPUs (AMD EPYC)."]}}